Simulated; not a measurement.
{"series": "Capture at the (0/-1) level of F_i in α-quartz SiO₂, alone and with a neighbouring defect", "what_changes": "the neighbour", "about": "These values are gathered from the members' own records, and the series may have further members that aren't given here. A pair of members is compared in the methods that have both. The methods disagree on it if two put it in opposite orders, each by more than any stated margin, and it's otherwise too close to tell if one is within that margin. Signs are counted likewise. A percentage is null where the mean size is within the margin. Agreement between methods doesn't show that they're right.", "quantities": [{"quantity": "the level above the valence band, in eV", "methods_and_checks": ["DFT, in supercells of 120 to 224 sites, with the screened hybrid HSE06, r²SCAN with 1/ε∞ of exact exchange (DD-r²SCAN), the middle-range hybrid HISS and plain r²SCAN. Each has its own band edges and its own curves, along the line between the two charges' minima. A small v is a vacancy. HSE06's levels passed their lab check, missing 55 measured ones, mostly in Si, Ge and GaN, by 0.13 eV on average (10% of the gap), while HISS's and r²SCAN's failed it. HSE06's differences within a host missed by 0.14 eV, nearly their own mean size, its only three in oxides were about 0.4 eV too shallow, and no gate oxide or silicon nitride was checked."], "members": [{"member": "F_i", "note": "Its own record has further notes.", "HSE06": 2.06, "DD-r²SCAN": 3.9, "HISS": 2.72, "r²SCAN": 1.3}, {"member": "B_Si–F_i", "note": "Its own record has further notes. The search for starts, in HSE06 or r²SCAN, met a state well under its own lowest B_Si–F_i(0), at this charge or another, in which the host had rearranged further or another defect had formed. That state wasn't taken as a start.", "HSE06": 3.88, "DD-r²SCAN": 5.53, "HISS": 4.66, "r²SCAN": 2.83}, {"member": "C_O–F_i", "note": "Its own record has further notes.", "HSE06": 5.58, "DD-r²SCAN": 7.49, "HISS": 6.38, "r²SCAN": 4.73}, {"member": "N_O–F_i", "note": "Its own record has further notes.", "HSE06": 4.53, "DD-r²SCAN": 5.97, "HISS": 5.16, "r²SCAN": 3.45}, {"member": "Al_Si–F_i", "note": "Its own record has further notes. The search for starts, in HSE06 or r²SCAN, met a state well under its own lowest Al_Si–F_i(0), at this charge or another, in which the host had rearranged further or another defect had formed. That state wasn't taken as a start.", "HSE06": 2.41, "DD-r²SCAN": 3.83, "HISS": 3.04}, {"member": "S_O–F_i", "note": "Its own record has further notes.", "HSE06": 3.71, "DD-r²SCAN": 5.53, "HISS": 4.49, "r²SCAN": 2.87}, {"member": "Ge_Si–F_i", "note": "Its own record has further notes.", "HSE06": 1.76, "DD-r²SCAN": 3.39, "HISS": 2.28, "r²SCAN": 1.03}, {"member": "As_Si–F_i", "note": "-1 is never the stable charge. Its own record has further notes.", "HSE06": 5.68, "DD-r²SCAN": 7.56, "HISS": 6.57, "r²SCAN": 4.63}, {"member": "Zr_Si–F_i", "note": "Its own record has further notes.", "HSE06": 1.9, "DD-r²SCAN": 3.56, "HISS": 2.43, "r²SCAN": 1.15}, {"member": "Sn_Si–F_i", "note": "Its own record has further notes.", "HSE06": 1.66, "DD-r²SCAN": 3.32, "HISS": 2.2, "r²SCAN": 0.92}]}, {"quantity": "the mean of the two charges' relaxation energies, in eV", "methods_and_checks": ["DFT, in supercells of 120 to 224 sites, with the screened hybrid HSE06, r²SCAN with 1/ε∞ of exact exchange (DD-r²SCAN), the middle-range hybrid HISS and plain r²SCAN. Each has its own band edges and its own curves, along the line between the two charges' minima. A small v is a vacancy. These missed their lab check: 20 in HSE06, mostly in GaN, were too large by 0.17 eV on average (53% of their mean), as an offset and not a factor, though changes within a host were good to 28%."], "members": [{"member": "F_i", "note": "Its own record has further notes. r²SCAN's rests on an extended curve.", "HSE06": 1.65, "DD-r²SCAN": 2.31, "HISS": 2.17, "r²SCAN": 1.21}, {"member": "B_Si–F_i", "note": "Its own record has further notes. HSE06's, DD-r²SCAN's, HISS's and r²SCAN's rest on an extended curve.", "HSE06": 4.56, "DD-r²SCAN": 5.13, "HISS": 5.1, "r²SCAN": 4.07}, {"member": "C_O–F_i", "note": "Its own record has further notes.", "HSE06": 1.3, "DD-r²SCAN": 1.34, "HISS": 1.34}, {"member": "N_O–F_i", "note": "Its own record has further notes."}, {"member": "Al_Si–F_i", "note": "Its own record has further notes.", "HSE06": 3.84, "DD-r²SCAN": 4.76, "HISS": 4.53, "r²SCAN": 2.97}, {"member": "S_O–F_i", "note": "Its own record has further notes.", "HSE06": 1.31, "DD-r²SCAN": 1.41, "HISS": 1.4}, {"member": "Ge_Si–F_i", "note": "Its own record has further notes. r²SCAN's rests on an extended curve.", "HSE06": 1.78, "DD-r²SCAN": 2.14, "HISS": 2.02}, {"member": "As_Si–F_i", "note": "-1 is never the stable charge. Its own record has further notes. r²SCAN's rests on an extended curve.", "HSE06": 2.31, "DD-r²SCAN": 2.75, "HISS": 2.63, "r²SCAN": 2.21}, {"member": "Zr_Si–F_i", "note": "Its own record has further notes. r²SCAN's rests on an extended curve.", "HSE06": 1.8, "DD-r²SCAN": 2.05, "HISS": 2.0}, {"member": "Sn_Si–F_i", "note": "Its own record has further notes. r²SCAN's rests on an extended curve.", "DD-r²SCAN": 2.03, "HISS": 1.99}]}, {"quantity": "the classical barrier to capturing an electron, in eV, where the level is in the gap and the curves give one under 2.5", "methods_and_checks": ["DFT, in supercells of 120 to 224 sites, with the screened hybrid HSE06, r²SCAN with 1/ε∞ of exact exchange (DD-r²SCAN), the middle-range hybrid HISS and plain r²SCAN. Each has its own band edges and its own curves, along the line between the two charges' minima. A small v is a vacancy. These missed their lab check: half of 16 in HSE06 were 0.12 to 2.3 eV where the measured activation energy is under 0.09, so a high one doesn't show that the real capture is slow."], "members": [{"member": "F_i", "note": "Its own record has further notes. HSE06's is over 2.5."}, {"member": "B_Si–F_i", "note": "Its own record has further notes. DD-r²SCAN's, HISS's and r²SCAN's rest on an extended curve.", "DD-r²SCAN": 0.06}, {"member": "C_O–F_i", "note": "Its own record has further notes.", "r²SCAN": 0.08}, {"member": "N_O–F_i", "note": "Its own record has further notes."}, {"member": "Al_Si–F_i", "note": "Its own record has further notes. HSE06's is not found, as too few points count."}, {"member": "S_O–F_i", "note": "Its own record has further notes."}, {"member": "Ge_Si–F_i", "note": "Its own record has further notes."}, {"member": "As_Si–F_i", "note": "-1 is never the stable charge. Its own record has further notes. HSE06's, DD-r²SCAN's, HISS's and r²SCAN's rest on an extended curve.", "HSE06": 0.02, "DD-r²SCAN": 0.0, "HISS": 0.03, "r²SCAN": 0.02}, {"member": "Zr_Si–F_i", "note": "Its own record has further notes."}, {"member": "Sn_Si–F_i", "note": "Its own record has further notes. HISS's rests on an extended curve."}]}, {"quantity": "the classical barrier to capturing a hole, in eV, where the level is in the gap and the curves give one under 2.5", "methods_and_checks": ["DFT, in supercells of 120 to 224 sites, with the screened hybrid HSE06, r²SCAN with 1/ε∞ of exact exchange (DD-r²SCAN), the middle-range hybrid HISS and plain r²SCAN. Each has its own band edges and its own curves, along the line between the two charges' minima. A small v is a vacancy. These missed their lab check: half of 16 in HSE06 were 0.12 to 2.3 eV where the measured activation energy is under 0.09, so a high one doesn't show that the real capture is slow."], "members": [{"member": "F_i", "note": "Its own record has further notes. DD-r²SCAN's and r²SCAN's rest on an extended curve.", "r²SCAN": 0.06}, {"member": "B_Si–F_i", "note": "Its own record has further notes. HSE06's, DD-r²SCAN's, HISS's and r²SCAN's rest on an extended curve.", "HSE06": 0.0, "HISS": 0.04, "r²SCAN": 0.01}, {"member": "C_O–F_i", "note": "Its own record has further notes. HSE06's is over 2.5."}, {"member": "N_O–F_i", "note": "Its own record has further notes."}, {"member": "Al_Si–F_i", "note": "Its own record has further notes.", "DD-r²SCAN": 0.02, "r²SCAN": 0.07}, {"member": "S_O–F_i", "note": "Its own record has further notes."}, {"member": "Ge_Si–F_i", "note": "Its own record has further notes. HSE06's, DD-r²SCAN's, HISS's and r²SCAN's rest on an extended curve.", "HSE06": 0.02, "HISS": 0.03, "r²SCAN": 0.01}, {"member": "As_Si–F_i", "note": "-1 is never the stable charge. Its own record has further notes."}, {"member": "Zr_Si–F_i", "note": "Its own record has further notes. HSE06's, DD-r²SCAN's, HISS's and r²SCAN's rest on an extended curve.", "HSE06": 0.03, "r²SCAN": 0.0}, {"member": "Sn_Si–F_i", "note": "Its own record has further notes. HSE06's, DD-r²SCAN's, HISS's and r²SCAN's rest on an extended curve.", "HSE06": 0.01, "HISS": 0.06, "r²SCAN": 0.01}]}]}